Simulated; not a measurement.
{"film": "amorphous In–Ga–Zn oxide (In:Ga:Zn = 3:1:2)", "defect": "one added H", "method": "Plane-wave PAW DFT in VASP 6.6.1, with the potentials In_d, Ga_d_GW, Zn, O and H, at 450 eV, in a periodic amorphous cell of about 72 metal atoms, made self-consistent at the one k-point (¼, ¼, ¼). Each run begins with a rough one in PBEsol, which in a charged cell gives a BRMIX warning, as it starts from neutral atoms. Every run is a single point at a structure that r²SCAN relaxed in our DFT code, in a cell that a learned potential had quenched. A defect's structure is a minimum from a search about one site. It needn't be the lowest there, nor its charge the stable one. The cell has one defect for about 100 O, and a uniform background cancels any charge. Its O are matched to the perfect film's by the least movement, which also names any vacant site, and a distance from the defect is from the nearest of that site and its H. The O K edge is the absorption of X-rays by one O's 1s electron, in the dipole approximation, as the mean of three polarisations. The cell is made self-consistent, without spin, with a whole 1s electron or half of one taken from that O and from the cell, in the meta-GGA r²SCAN or LAK. With that density held, the empty levels are found at four special k-points. A line's energy is its level, plus the cost in total energy of the whole hole in the same functional, plus one constant for each method, which puts crystalline ZnO's highest peak at 537.6 eV, the median of seven published spectra, which span 1.1 eV. Lines are Gaussians, 1 eV wide at half height, and there are no vibrations or excitations of a second electron. Everything is for 528 to 548 eV. The edge is where the cross-section first reaches 0.25 Mb, the mean energy is weighted by it, and a peak is a maximum that stands out by 3% of the highest. An initial-state shift is the depth of r²SCAN's 1s level with no hole, less the mean in the perfect cell. For that, the levels of the half of the atoms that lie furthest from the defect are aligned with the perfect cell's. The O is the hydroxyl's, or at a vacancy the one within 4 Å whose level the vacancy changes most, up or down. It's compared with the O at the same site of the perfect film. A film's spectrum would be the mean over all its O. The initial-state shifts aren't corrected for the charged defect's periodic images or background. In, Ga and Zn count as bonded to O within 2.65, 2.35 and 2.5 Å, and to H within 2.45, 2.2 and 2.25, and H to O within 1.3.", "film's_making": "The film is modelled by 7 cubic, periodic and stoichiometric cells of 168 atoms, with no surface and no hydrogen of their own. A learned potential cooled each from a melt, at 10 K/ps from 1,900 to 700 K, at no pressure. 1 more of this film's cells was dropped for beginning to crystallise. r²SCAN relaxed the cells to zero pressure, though a cube keeps a shear stress of about 1 GPa, and aged them: it put a vacancy (neutral, and +2) or a proton at each O, or a hydride beside each metal atom, relaxed, undid that and relaxed again, and kept any form that was over 0.04 eV lower with no O–O or metal–metal bond. A wider search can still find lower ones. A sputtered or ALD film isn't made so, and its structure may differ.", "known_errors": "At three sites in r²SCAN with a whole hole, a 3×3×3 mesh in place of the four k-points changed the cross-section by 1% on average, and moved the edge and peaks by at most 0.1 eV, though a faint peak can come or go. No larger cell was tried, and no second code has repeated a spectrum.", "lab_check": "Six measured peaks of crystalline β-Ga₂O₃, In₂O₃ and Mg(OH)₂ were compared with our nearest ones. On the scale that we had fixed beforehand, from the highest peaks of ZnO and MgO, r²SCAN's with a whole hole were 1.0 eV off on average, or 30% of the peaks' spacing, which misses our bar of 15%. That matched different peaks of MgO, so after seeing the spectra we set the scale here on ZnO alone. On it the miss is 0.5 eV (15%) with a whole hole in either functional, which is no fresh test. Half a hole does as well on the oxides, but gives no separate first peak in the hydroxide. The heights weren't checked, and we found no measured spectrum of a film like these or of a defect.", "series": "O K edges: added H atoms in amorphous In–Ga–Zn oxide (In:Ga:Zn = 3:1:2)", "cell": {"name": "cell 6, site 148", "atoms_with_no_defect": "In36 Ga12 Zn24 O96", "side_Å": 12.86, "film's_density_g/cm³": 6.19}, "charge": "+1", "hydrogen_is": "a hydroxyl", "atoms_within_4_Å_of_the_defect_or_described_below,_by_their_numbers_in_this_cell,_xyz_in_Å": "H 168: 0.00 0.00 0.00; O 120: -0.81 0.24 -0.56; O 77: 1.32 -0.26 0.73; Ga 45: -0.16 1.67 -1.57; O 86: -1.09 0.12 2.09; In 8: 0.21 -1.55 2.14; In 18: -2.65 -0.16 0.40; O 76: 0.48 -2.38 -1.17; O 72: 0.10 2.79 0.05; In 33: 2.50 -1.42 -0.54; In 16: -0.42 2.16 1.94; O 161: -1.99 -2.19 0.78; O 82: 1.65 1.85 -2.00; Zn 50: 2.33 0.51 2.15; O 166: -0.49 0.53 -3.16; In 35: -1.66 -2.75 -1.22; In 32: 0.55 -1.49 -3.21; O 134: -3.04 -1.03 -1.66; O 97: 1.56 -3.02 1.39; O 155: 2.56 -0.85 -2.65; Zn 58: 1.98 3.15 -0.63; O 78: -1.68 2.75 -2.03; O 73: 1.45 2.18 2.89", "about_this_form": ["The film doesn't go back once this defect is undone, so its changes include a lasting rearrangement."], "O": "atom 120", "is": "a hydroxyl's O", "neighbours_(and_how_many_O_each_metal_has)": "Ga at 1.86 Å (5 O), In at 2.11 Å (6 O); H at 1.015 Å", "from_the_defect_Å": 1.01, "in_the_perfect_film": "Ga at 1.81 Å (4 O), In at 2.07 Å (6 O), In at 2.14 Å (6 O)", "moved_from_there_Å": 0.91, "initial-state_shift_in_r²SCAN_eV": 0.02, "of_which_the_change_from_the_perfect_film_eV": 0.5, "absorption_in_the_perfect_film": {"cross-section_in_Mb_at_every_0.5_eV_from_528_eV": {"r²SCAN, whole hole": "0.00 0.00 0.00 0.00 0.00 0.02 0.07 0.14 0.24 0.40 0.59 0.75 0.80 0.76 0.76 0.93 0.98 0.83 0.68 0.62 0.64 0.63 0.63 0.71 0.78 0.73 0.56 0.44 0.41 0.39 0.37 0.34 0.31 0.29 0.29 0.30 0.32 0.34 0.35 0.38 0.39", "r²SCAN, half a hole": "0.00 0.00 0.00 0.01 0.02 0.06 0.11 0.17 0.26 0.38 0.53 0.65 0.66 0.67 0.84 1.02 1.04 0.99 0.84 0.78 0.77 0.74 0.79 0.89 0.97 0.88 0.70 0.60 0.55 0.52 0.49 0.43 0.37 0.35 0.34 0.36 0.37 0.38 0.40 0.43 0.40", "LAK, whole hole": "0.00 0.00 0.00 0.00 0.01 0.02 0.07 0.14 0.24 0.40 0.57 0.72 0.80 0.77 0.78 0.94 0.93 0.78 0.64 0.59 0.62 0.61 0.61 0.68 0.73 0.69 0.54 0.42 0.40 0.38 0.36 0.34 0.31 0.29 0.29 0.30 0.33 0.34 0.34 0.37 0.38"}, "peaks_in_eV_(and_Mb)": {"r²SCAN, whole hole": "534.0 (0.80), 535.8 (0.99), 540.1 (0.78)", "r²SCAN, half a hole": "535.9 (1.04), 540.0 (0.97)", "LAK, whole hole": "534.0 (0.81), 535.7 (0.97), 540.0 (0.73)"}, "edge_eV": {"r²SCAN, whole hole": 532.05, "r²SCAN, half a hole": 531.95, "LAK, whole hole": 532.04}, "mean_energy_eV": {"r²SCAN, whole hole": 538.67, "r²SCAN, half a hole": 538.93, "LAK, whole hole": 538.65}}, "absorption_with_the_defect": {"cross-section_in_Mb_at_every_0.5_eV_from_528_eV": {"r²SCAN, whole hole": "0.00 0.00 0.00 0.00 0.00 0.00 0.00 0.02 0.05 0.09 0.16 0.26 0.35 0.38 0.43 0.57 0.70 0.76 0.78 0.82 0.87 0.91 1.01 1.15 1.20 1.19 1.11 0.95 0.76 0.65 0.60 0.57 0.54 0.49 0.49 0.52 0.49 0.40 0.33 0.31 0.28", "r²SCAN, half a hole": "0.00 0.00 0.00 0.00 0.00 0.01 0.02 0.05 0.08 0.12 0.19 0.27 0.32 0.33 0.34 0.47 0.62 0.64 0.67 0.76 0.78 0.76 0.78 0.76 0.79 0.95 1.24 1.47 1.46 1.26 1.03 0.86 0.72 0.63 0.66 0.72 0.65 0.53 0.45 0.40 0.36", "LAK, whole hole": "0.00 0.00 0.00 0.00 0.00 0.00 0.00 0.02 0.04 0.08 0.14 0.24 0.33 0.37 0.42 0.54 0.68 0.76 0.76 0.78 0.84 0.91 0.99 1.15 1.20 1.16 1.06 0.94 0.77 0.66 0.62 0.56 0.53 0.50 0.49 0.51 0.49 0.40 0.33 0.30 0.28"}, "peaks_in_eV_(and_Mb)": {"r²SCAN, whole hole": "540.1 (1.21), 545.6 (0.52)", "r²SCAN, half a hole": "541.7 (1.50), 545.5 (0.72)", "LAK, whole hole": "539.9 (1.20)"}, "edge_eV": {"r²SCAN, whole hole": 533.44, "r²SCAN, half a hole": 533.35, "LAK, whole hole": 533.57}, "mean_energy_eV": {"r²SCAN, whole hole": 540.17, "r²SCAN, half a hole": 540.86, "LAK, whole hole": 540.23}}, "change_from_the_perfect_film_eV": {"edge": {"r²SCAN, whole hole": 1.39, "r²SCAN, half a hole": 1.4, "LAK, whole hole": 1.52}, "mean energy": {"r²SCAN, whole hole": 1.5, "r²SCAN, half a hole": 1.92, "LAK, whole hole": 1.58}}, "run_times": ["r²SCAN ground state, with core levels and field gradients, in VASP, 2 runs (168 to 169 atoms): 781 to 914 s each on 16 vCPUs (AMD EPYC, Intel Xeon).", "r²SCAN single point with a core hole, and its absorption at that density, in VASP, 2 runs (168 to 169 atoms): 1,152 to 2,835 s each on 16 vCPUs (AMD EPYC).", "r²SCAN single point with half a core hole, and its absorption at that density, in VASP, 2 runs (168 to 169 atoms): 1,505 to 2,310 s each on 16 vCPUs (AMD EPYC).", "LAK single point with a core hole, and its absorption at that density, in VASP, 2 runs (168 to 169 atoms): 996 to 1,456 s each on 16 vCPUs (AMD EPYC).", "LAK ground state, with core levels and field gradients, in VASP, 2 runs (168 to 169 atoms): 525 to 551 s each on 16 vCPUs (AMD EPYC)."]}